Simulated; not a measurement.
{"formula": "RbCl5", "space_group": "Cm", "property": "effective masses", "method": {"name": "r²SCAN+rVV10 without spin–orbit coupling or phonons, as the bare bands' conductivity masses, averaged over each edge's carriers at 300 K", "program": "The DFT code and BoltzTraP2 26.3.1", "known_error": "In our tests against HSE06 with spin–orbit coupling, r²SCAN's mean masses were 8% off for the electrons of 12 semiconductors and 13% off for the holes of nine, which were mostly too light."}, "notes": ["The layers lie in the ab plane.", "A carrier's mass is the harmonic mean over directions.", "The distance to the next band is the least at one k-point, among the states within 0.1 eV of the edge.", "Values are capped at 50 mₑ. A heavier mass is only rough, and the interpolation's noise can make it far too light.", "Coordinates of k are in the reciprocal axes of the conventional cell.", "The remaining notes are on the crystal's structure and ground state.", "DFT overbinds the Cl₃⁻ ion. In our test of the free ion, Cl⁻ and Cl₂ bind by 1.07 eV in CCSD(T), but by 1.50 in r²SCAN and 1.29 in HSE06. So a crystal that holds it can seem more stable than it is, by about that difference for each ion. In our tests on three salts of Br₃⁻ and I₃⁻, which are measured from the solid halogens, r²SCAN and HSE06 differed by under 0.1 eV, against 0.6 to 0.7 for those of F₃⁻.", "The gap of a halide in r²SCAN+rVV10 is typically 25 to 35% too narrow, by our tests."], "caution": "Some of these results are doubtful; see the notes after them.", "values": {"electron_mass_mₑ": 1.6, "electron_masses_by_direction_mₑ": {"along [101]": 0.55, "along b": 11, "at 5° from [10−1]": "over 50"}, "electron_mass_within_layers_mₑ": 4.3, "electron_density_of_states_mass_mₑ": 6.4, "effective_density_of_conduction_states_at_300_K_per_cm3": 4.1e+20, "conduction_bottom_at": "near k = (0.33, 0, 0.17)", "distance_to_the_next_conduction_band_eV": 0.45, "hole_mass_mₑ": 2.6, "hole_masses_by_direction_mₑ": {"along a": 1.5, "along b": 2.4, "normal to the ab plane": 11}, "hole_mass_within_layers_mₑ": 1.9, "hole_density_of_states_mass_mₑ": 2.9, "effective_density_of_valence_states_at_300_K_per_cm3": 1.2e+20, "valence_top_at": "zone-boundary point k = (1, 0, −0.5)", "distance_to_the_next_valence_band_eV": 0.31}, "structure": {"cell": {"a": 7.842, "b": 6.226, "c": 8.562, "beta": 119.71}, "sites": [["Rb", "2a", 0, 0, 0], ["Cl", "2a", 0.0435, 0, 0.6281], ["Cl", "2a", 0.2923, 0, 0.439], ["Cl", "2a", 0.3382, 0, 0.8601], ["Cl", "2a", 0.4747, 0, 0.333], ["Cl", "2a", 0.6712, 0, 0.1245]], "relaxed_in": "r²SCAN+rVV10", "starting_structure": "a calculated one from the Alexandria database"}, "ground_state": {"method": "r²SCAN+rVV10", "program": "dft", "energy_above_hull_meV_per_atom": 35, "magnetic_order": "none"}, "notes_on_the_results": {"notes": ["Electrons, whose edge lies at a point near k = (0.33, 0, 0.17): 0.55 mₑ along [101], 10.7 along b and 81 at 5° from [10−1], with a harmonic mean of 1.57. Within the layers the mass runs from 2.72 mₑ along a to 10.7 along b, with a harmonic mean of 4.34. Their density-of-states mass, with all bands and valleys, is 6.44 mₑ. At the edge's own wavevector, the next band lies 0.59 eV higher. Among the states within 0.1 eV of the edge, that vertical distance falls to about 0.45 eV.", "HSE06 puts the conduction bottom at zone-boundary point k = (0, 0, 0.5), so the electrons' masses may differ from these.", "The remaining notes are on the crystal's structure and ground state.", "The crystal's relaxation moved far from the starting structure."]}, "run_times": {"this_property": ["r²SCAN+rVV10 single point with band energies, 2 runs (6 atoms, 63 k-points): 7 s (bands at 1 k-point) and 13 s (bands at 84 k-points) on 4 vCPUs (AMD EPYC).", "r²SCAN+rVV10 single point with band energies, 4 runs (6 atoms, 63 k-points): from 8 s (bands at 264 k-points) to 17 s (bands at 320 k-points) on 16 vCPUs, summing to 46 s.", "BoltzTraP2, band interpolation and Boltzmann transport (6 atoms, 4 bands, 592 irreducible k-points): 7 s on 4 vCPUs (Intel Xeon).", "Together these used 14 vCPU-minutes."]}}